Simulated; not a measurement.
{"formula": "CrSn(SO4)2", "space_group": "C2/m", "property": "Mössbauer parameters", "of": {"nucleus": "119Sn"}, "method": {"name": "r²SCAN", "program": "dft", "known_error": "In our tests its isomer shifts missed 27 measured ones by 0.12 mm/s on average, and its splittings were typically a quarter off, and too large for tin(II)."}, "notes": ["The parameters are for atoms at rest. Velocities are for the γ ray of 23.87 keV. They are calculated without the U, on the structure and in the magnetic order that r²SCAN+U gave. The splitting has the sign of eQVzz, for the excited level's tabulated quadrupole moment Q of −132 mb (Stone, IAEA, INDC(NDS)-0833, 2021).", "The hyperfine field rests on the calculated magnetic order, leaves out its orbital and dipolar parts, and isn't given as a value. At Sb in Pd₂MnSb it was 15% too large (Phys. Rev. C 13, OSTI 7362589).", "The isomer shift is against CaSnO₃ or SnO₂, from the density at the nucleus by a straight line that is fitted to the measured shifts of 27 sites. How well it ranks similar crystals hasn't been tested.", "Spin–orbit coupling is left out, which can move the gradients at and beside Sn. In our tests it moved some heavy elements' by next to nothing, and Bi's in Bi₂Se₃ by over half.", "The gradients are those of the magnetic state, whose order, uneven filling of the orbitals or slight distortion can give a site a gradient or an asymmetry that the structure's symmetry forbids.", "The remaining notes are on the crystal's structure and ground state.", "In our tests on oxides, the gap in r²SCAN with a U missed measured ones by 0.5 eV on average, and was about as often too wide as too narrow.", "r²SCAN+U can choose the wrong magnetic order, or give one to a crystal that really has none."], "caution": "The crystal's structure or ground state is in some doubt; see the notes after the results.", "values": {"sites": {"Sn": {"isomer_shift_mm_per_s": 4.66, "quadrupole_splitting_mm_per_s": 0.53, "Vzz_1e21_V_per_m2": -6.31, "asymmetry": 0.34, "Vzz_axis": "at 36° to its shortest bond (to O)", "contact_hyperfine_field_T": null}}}, "structure": {"cell": {"a": 8.439, "b": 5.21, "c": 7.381, "beta": 91.99}, "sites": [["Cr", "2a", 0, 0, 0], ["Sn", "2c", 0, 0, 0.5], ["S", "4i", 0.3705, 0, 0.7748], ["O", "4i", 0.26, 0, 0.9194], ["O", "4i", 0.2975, 0, 0.59], ["O", "8j", 0.0241, 0.2663, 0.2109]], "relaxed_in": "r²SCAN+U (U = 1 eV on Cr)", "starting_structure": "a calculated one from the Alexandria database"}, "ground_state": {"method": "r²SCAN+U", "program": "dft", "energy_above_hull_meV_per_atom": 171, "magnetic_order": "antiferromagnetic"}, "notes_on_the_results": {"notes": ["At Sn the calculation gives a contact hyperfine field of zero.", "By Löwdin's projections, Sn's valence shell holds 1.96 s and 0.92 p electrons, of which the p orbital along the axis of Vzz holds 0.35 electrons, and the two across it 0.28 each on average. These counts move charge from anions to cations, so they compare only between sites with like neighbours, and to about 0.03 electron. In our tests an imbalance of under 0.2 electron followed the gradient poorly. In a few test crystals an s electron was worth about +3.6 mm/s of shift, and a p electron −0.4.", "The remaining notes are on the crystal's structure and ground state.", "The electrons with a U may settle in several states, and this is the lowest that a search found in this cell."]}, "run_times": {"this_property": ["r²SCAN single point, 3 runs (24 atoms, spin-polarised): from 16 s (36 k-points) to 55 s (128 k-points) on 16 vCPUs (AMD EPYC), summing to 1.9 min.", "r²SCAN single point with electric field gradients (24 atoms, 128 k-points, spin-polarised): 39 s on 16 vCPUs (AMD EPYC).", "Together these used 42 vCPU-minutes."]}}